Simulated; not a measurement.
{"formula": "Ca2Ir4PtB4", "space_group": "Fmmm", "property": "Mössbauer parameters", "of": {"nucleus": "193Ir"}, "method": {"name": "r²SCAN", "program": "dft", "known_error": "These runs use's own PAW data, which differ from the ground state's."}, "notes": ["Spin–orbit coupling is left out, which can move the gradients at and beside Ir and Pt. In our tests it moved some heavy elements' by next to nothing, and Bi's in Bi₂Se₃ by over half."], "values": {"sites": {"Ir1": {"isomer_shift_mm_per_s": -0.5, "quadrupole_splitting_mm_per_s": 3.17, "Vzz_1e21_V_per_m2": 20.5, "asymmetry": 0.14, "Vzz_axis": "at 71° to its shortest bond (to B)"}, "Ir2": {"isomer_shift_mm_per_s": 0.89, "quadrupole_splitting_mm_per_s": 4.36, "Vzz_1e21_V_per_m2": 28.2, "asymmetry": 0.03, "Vzz_axis": "along b"}}, "mean_isomer_shift_mm_per_s": 0.19}, "structure": {"cell": {"a": 5.543, "b": 9.795, "c": 11.314}, "sites": [["Ca", "8i", 0, 0, 0.3588], ["Ir", "8e", 0.25, 0.25, 0], ["Ir", "8f", 0.25, 0.25, 0.25], ["Pt", "4a", 0, 0, 0], ["B", "16m", 0, 0.1628, 0.1314]], "relaxed_in": "r²SCAN", "starting_structure": "a calculated one, made by putting other elements into a structure from the Materials Project or the Crystallography Open Database and relaxing it with the learned potential PET-OMat"}, "ground_state": {"method": "r²SCAN", "program": "dft", "energy_above_hull_meV_per_atom": 9, "magnetic_order": "none"}, "notes_on_the_results": {"notes": ["The parameters are for atoms at rest. Velocities are for the γ ray of 73 keV. The splitting has the sign of eQVzz, for the ground level's tabulated quadrupole moment Q of +751 mb (Stone, IAEA, INDC(NDS)-0833, 2021). A site's number counts its element's sites in the structure's order.", "By Löwdin's projections in the DFT code, Ir1's d orbitals hold 7.92 electrons, and dxy + dx²−y² − (dxz + dyz)/2 − dz² is −0.25, with z along the axis of Vzz; Ir2's d orbitals hold 7.85 electrons, and dxy + dx²−y² − (dxz + dyz)/2 − dz² is −0.41, with z along the axis of Vzz. These counts move charge from anions to cations, so they compare only between sites with like neighbours, and to about 0.03 electron. A positive imbalance makes Vzz more positive, but uneven p orbitals, which aren't counted, often outweigh it.", "The isomer shift is against Ir metal, from the density at the nucleus by a straight line that is fitted to the measured shifts of 7 sites. So few sites make the known error itself unsure, and five of them are complex ions, which we calculated in salts of our own choice."]}, "run_times": {"this_property": ["r²SCAN single point with electric field gradients (11 atoms, 1,372 k-points): 2.5 min on 4 vCPUs (Intel Xeon).", "r²SCAN single point with electric field gradients on a coarser k-mesh as a check (11 atoms, 675 k-points): 45 s on 4 vCPUs (Intel Xeon).", "r²SCAN single point (11 atoms, 675 k-points): 13 s on 16 vCPUs (AMD EPYC).", "Together these used 16 vCPU-minutes."]}}